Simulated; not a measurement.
{"formula": "Ti2WRu", "space_group": "P4/mmm", "property": "relaxed structure and formation energy", "method": {"name": "r²SCAN", "program": "dft", "known_error": "On alloys and other crystals with few anions or none in our tests, it missed measured formation enthalpies by 0.05 eV per atom and volumes by 1.5% on average. Its competing phases and elements may have used any of our builds. Put on one zero, their energies agreed within 0.13 meV per atom in nine of ten, but about one magnetic run in fifty ended in another state."}, "notes": ["A learned potential took the relaxation's first steps, and DFT finished it. No distortion of lower symmetry was looked for, except any that an order of spins or orbitals brings, so the crystal may be unstable against one.", "The values with spin–orbit coupling rest on a further run, with no atom moved. All the others leave it out.", "The hull is built from a list of measured and predicted phases of these elements, in the same method. Most of those were relaxed by a learned potential and then loosely by DFT, which in a few left the potential's cell as it was.", "In our tests the cohesive energies of 22 transition metals missed by 0.4 eV per atom on average, and a compound carries its elements' errors in proportion.", "The states at the Fermi level are averaged over about 0.1 eV.", "The formation energy is relative to ω-Ti (lower in r²SCAN than its usual form), bcc W and hcp Ru.", "Our list of phases has no other structure of this formula, so none was compared."], "structure": {"cell": {"a": 3.088, "c": 6.343}, "sites": [["Ti", "2g", 0, 0, 0.2589], ["W", "1c", 0.5, 0.5, 0], ["Ru", "1d", 0.5, 0.5, 0.5]], "relaxed_in": "r²SCAN", "before_relaxation": {"source": "a calculated one from the Alexandria database", "space_group": "P4/mmm", "cell": {"a": 3.107, "c": 6.353}, "sites": [["Ti", "2g", 0, 0, 0.2581], ["W", "1c", 0.5, 0.5, 0], ["Ru", "1d", 0.5, 0.5, 0.5]]}}, "values": {"formation_energy_eV_per_atom": -0.376, "energy_above_hull_meV_per_atom": 81, "cohesive_energy_eV_per_atom": 6.28, "band_gap_eV": 0.0, "states_at_fermi_level_per_eV_per_atom": 0.72, "unenhanced_sommerfeld_coefficient_mJ_per_K2_per_mol_of_atoms": 1.69, "density_g_per_cm3": 10.45, "volume_Å3_per_atom": 15.13, "magnetic_order": "none", "formation_energy_with_spin_orbit_eV_per_atom": -0.371, "band_gap_with_spin_orbit_eV": 0.0, "states_at_fermi_level_with_spin_orbit_per_eV_per_atom": 0.71, "dimensions_of_bonding": 3, "is_polar": false, "nearest_neighbours_Å": {"Ti–Ru": 2.67, "Ti–W": 2.73}, "neighbours": {"Ti": "4 Ru at 2.67 Å, 4 W at 2.73 Å and 6 Ti (1 at 3.06, 4 at 3.09 and 1 at 3.28 Å)", "W": "8 Ti at 2.73 Å, 4 W at 3.09 Å and 2 Ru at 3.17 Å", "Ru": "8 Ti at 2.67 Å, 4 Ru at 3.09 Å and 2 W at 3.17 Å"}, "lowest_mixture_of_other_formulas": [{"formula": "Ti3Ru2", "space_group": "I4/mmm", "share_of_atoms": 0.562, "formation_energy_eV_per_atom": -0.688, "structure_is_from": "our own calculations"}, {"formula": "TiW4", "space_group": "R-3m", "share_of_atoms": 0.312, "formation_energy_eV_per_atom": -0.085, "structure_is_from": "our own calculations"}, {"formula": "Ti4Ru", "space_group": "R-3m", "share_of_atoms": 0.125, "formation_energy_eV_per_atom": -0.348, "structure_is_by_analogy": true}], "energy_above_that_mixture_meV_per_atom": 81}, "notes_on_the_results": {"notes": ["No lower state came from starting with parallel or opposed spins."]}, "run_times": {"relaxation_and_ground_state": ["The learned potential PET-MAD, first guess at the structure, which DFT may not use (4 atoms): 12 s on 4 vCPUs (AMD EPYC).", "r²SCAN single point, 9 runs: from 5 s (4 atoms, 512 k-points, light settings) to 18 s (8 atoms, 256 k-points, spin-polarised, light settings) on 4 vCPUs (AMD EPYC), summing to 84 s.", "r²SCAN relaxation (4 atoms, 576 k-points, 5 steps): 10 s on 4 vCPUs (AMD EPYC).", "r²SCAN relaxation (4 atoms, 3,388 k-points, 5 steps): 10 s on 16 vCPUs (AMD EPYC).", "r²SCAN single point with band energies (4 atoms, 726 k-points, bands at 306 k-points): 8 s on 4 vCPUs (AMD EPYC).", "r²SCAN single point with density of states (4 atoms, 2,250 k-points): 14 s on 4 vCPUs (AMD EPYC).", "r²SCAN+SOC single point with density of states (4 atoms, 2,250 k-points): 10 s on 16 vCPUs (AMD EPYC).", "Together these used 14 vCPU-minutes."]}}